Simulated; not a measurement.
{"step": "Si2H6* + Br* → SiH3SiH2* + HBr*", "face": "C49-TiSi₂(021)", "about": "Part of a network of reactions for the thermal atomic layer deposition of TiSi2 on itself. The slab was cut from the crystal at rev-vdW-DF2's lattice (a = 3.537, b = 13.585, c = 3.572 Å), and is 8.6 Å thick, with its lowest 56% of atoms held and Si outermost. In rev-vdW-DF2 it had the lowest surface energy, by only 0.1%, of 34 endings of 9 low-index faces that aren't polar, each in its smallest cell, at chemical potentials midway between those of the film's equilibria with its two neighbouring solids. In rev-vdW-DF2's tests of this slab with Cl, CO and an adatom, a finer k-mesh than the energies' moved an energy of adsorption by up to 0.010 eV (0.7%), a wider cell (where the site was the same) by 0.01 eV (0.8%), and more held layers by 0.04 eV (3.3%), where the percentages are of those energies' mean size. By rev-vdW-DF2's static energies this ending would take up more Si even at the film's Si-poor limit, so a lone fragment here binds to a face that would probably be partly covered. The solid TiSi2 of a cycle's reactions is the usual form, against which this one's static energy is -0.015 eV an atom in rev-vdW-DF2. The film is taken to be this form of the crystal, though it may grow in another, or be amorphous.", "method": "Plane-wave PAW DFT in our DFT code. rev-vdW-DF2 made the structures and vibrations, from starts that learned potentials proposed, and r²SCAN+rVV10, optB88-vdW and RPBE are single points on those structures. optB88-vdW is close kin to rev-vdW-DF2, so their agreement shows little, and RPBE has no dispersion, so it binds large fragments too weakly. A star marks what is adsorbed. Each fragment is alone in its cell on a clean face, where a film that grows is crowded and rough. Energies are electronic, with no zero-point energy unless they say so. The slab is Ti30Si60, with its lowest 50 atoms held, in a cell of 1.36 nm² by 27.5 Å, with a dipole correction. Its k-mesh is 2×2 shifted for structures and 3×3 for energies, which are extrapolated from a Gaussian smearing of 0.2 eV. Each energy had a search for lower electronic states. rev-vdW-DF2's also tested for a magnet, and the other methods have spin only where it found one. Wavenumbers are with the slab held still, so by the reduced mass the stretch of a bond to one of its atoms is too low, by up to about half where that atom is much the lighter. Reactants and products are each at their lowest found, and apart, from runs that aren't among those timed here. For a metal complex that any cycle doses, a whole silane, H2, O2, O3 and N2O, that is only among the forms in which it lands from the gas. Atoms count as bonded within 1.22 times the sum of their covalent radii plus 0.1 Å, and hollows of different stacking aren't told apart.", "search": "The learned potential PET-MAD began 36 scans and 80 guesses with the bonds half made, and refined the lowest. Another learned potential climbed from 32 copies of the lowest tops. DFT tried 2 of the lowest paths, and a lower one may exist. Moves between sites and conformers are taken to be faster than the step. One calculator jumped between all these structures, which is the likely cause of any warning on its trajectory's energy.", "known_errors": ["Against 15 barriers of small molecules on Ru, Rh, Ir and NiAl, derived from measurements (three are those of functionals that match molecular beams, one of them RPBE), the mean absolute error was 0.41 eV (46% of the mean size) in rev-vdW-DF2, 0.50 (55%) in r²SCAN+rVV10, 0.35 (39%) in optB88-vdW and 0.16 (18%) in RPBE. On average rev-vdW-DF2 put the 7 from the gas 0.56 eV (77%) too low, the 5 splittings on the surface 0.29 eV (31%) too low and the 3 recombinations 0.28 eV (22%) too high. In rev-vdW-DF2, 29 differences between them of over 0.2 eV (0.87 on average) were 58% off, and 86% had the right sign. So rev-vdW-DF2 missed our pass mark (0.2 eV and 25%, with differences under 50% off and 85% right in sign). RPBE met it. Trends between faces are barely tested. No measured case had a halogen, a precursor or a large ligand, or was on Mo or a silicide.", "A random 162 steps were searched again on PET-MAD alone, about three times as hard and from another seed. In rev-vdW-DF2 its top was over 0.1 eV lower (about 14% of a typical barrier) in 24, and that much higher in 11. Only 10 of the lower ones were converged saddles that lead to the products, and those were at most 0.5 eV lower.", "As a test of the program alone, VASP made r²SCAN+rVV10 single points on the same structures for 1099 steps of smaller fragments without spin. Its barriers differed from our DFT code's by a mean 0.004 eV (0.6% of their mean size), and by at most 0.03."], "outcome": "On the lowest proposed path DFT couldn't converge this step's saddle, so the barrier is only an estimate, which may be too high or too low. The top is no stationary point: DFT relaxed it with its reacting coordinates held where PET-MAD's path was highest, and with springs on any other bond within the adsorbate that was about to part. ", "reaction_energy_eV": {"rev-vdW-DF2": 0.54, "r²SCAN+rVV10": 0.57, "optB88-vdW": 0.69, "RPBE": 0.51, "range": "0.18 eV, 31% of their mean size (0.15 eV without RPBE)", "signs": "agree"}, "in_rev-vdW-DF2": {"apart": {"Si2H6*": "Si to 1 Ti; H to 1 Ti", "Br*": "Br to 1 Si and 1 Ti", "HBr*": "no bond to the slab", "SiH3SiH2*": "Si to 1 Si and 1 Ti; H to 1 Ti (×2); Si to 1 Ti"}, "at_the_top": {"bonds_to_the_slab_Å": {"Si1–Si(s)": [2.31], "Si1–Ti(s)": [2.83], "H4–Ti(s)": [1.96], "Si5–Ti(s)": [2.9], "H6–Ti(s)": [1.88]}, "own_bonds_Å": {"Si1–H3": 1.5, "Si1–H4": 1.58, "Si1–Si5": 2.36, "Si5–H6": 1.6, "Si5–H7": 1.52, "Si5–H8": 1.5, "H2–Br9": 1.42}, "bader_charge_e": -0.35, "bader_charges_e": {"Si1": 1.1, "H2": 0.1, "H3": -0.6, "H4": -0.65, "Si5": 1.78, "H6": -0.65, "H7": -0.63, "H8": -0.64, "Br9": -0.17}, "work_function_eV": {"clean": 4.95, "with_it": 4.92}, "d_band_centre_of_the_bonded_atoms_when_clean_eV": 1.01, "largest_move_of_a_slab_atom_Å": 0.25, "wavenumbers_cm-1": "318i 274i 21 30 41 95 115 139 186 282 409 411 465 490 567 629 661 735 874 1106 1152 1563 1656 2014 2114 2122 2438", "structure_Å": "Si1 0.00 0.00 1.40; H2 3.61 -0.81 1.94; H3 0.44 -0.69 2.65; H4 1.39 0.62 0.96; Si5 -1.27 1.96 1.77; H6 -1.55 3.27 0.90; H7 -0.30 2.68 2.69; H8 -2.53 1.75 2.54; Br9 3.68 -1.41 3.22; Ti(s) 1.34 0.73 -0.99; Si(s) -0.53 -1.38 -0.37; Ti(s) -1.35 2.98 -0.94"}}, "notes": ["Si2H6* is taken as it lands from the gas, with no full bond from its Si to the slab. A form with one may be much lower, and may be the one in which it lands on another face."], "run_times": ["a search for a fragment's poses with the learned potential PET-MAD (98 atoms): 341 s on 16 vCPUs (AMD EPYC).", "a search for a step's saddles with the learned potential PET-MAD (99 atoms): 4,025 s on 16 vCPUs (AMD EPYC).", "rev-vdW-DF2 search for a saddle and its ends in our DFT code, with the learned potential PET-MAD choosing the steps (99 atoms): 3,033 s on 16 vCPUs (AMD EPYC).", "rev-vdW-DF2 relaxation of a slab in our DFT code (90 atoms): 52 s on 16 vCPUs (Intel Xeon).", "rev-vdW-DF2 single point on a slab in our DFT code, with a search for lower electronic states, 3 runs (90 to 99 atoms): 22 to 345 s each on 16 vCPUs (AMD EPYC, Intel Xeon).", "r²SCAN+rVV10 single point on a slab in our DFT code, with a search for lower electronic states, 2 runs (90 to 99 atoms): 124 to 424 s each on 16 vCPUs (AMD EPYC, Intel Xeon).", "optB88-vdW single point on a slab in our DFT code, with a search for lower electronic states, 2 runs (90 to 99 atoms): 61 to 68 s each on 16 vCPUs (AMD EPYC, Intel Xeon).", "RPBE single point on a slab in our DFT code, with a search for lower electronic states, 2 runs (90 to 99 atoms): 38 to 89 s each on 16 vCPUs (AMD EPYC, Intel Xeon).", "searches for saddles and their ends with a learned potential, and not DFT (99 atoms): 39 s on one shared H100.", "rev-vdW-DF2 force constants of an adsorbate by finite differences in our DFT code, 2 runs (99 atoms): 471 to 1,014 s each on 16 vCPUs (AMD EPYC, Intel Xeon)."]}